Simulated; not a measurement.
{"material": "LaNi2Si", "space_group": "R-3m (166)", "method": "Plane-wave PAW DFT in our DFT code, on a perfect, fully ordered crystal, which may really be disordered, or stable only at another pressure or temperature. The main method, r²SCAN, relaxed it at 0 K within its space group, and searched its primitive cell for a lower electronic or magnetic state. Its Fermi surface is in r²SCAN, PBEsol, LAK (the meta-GGA of Lebeda, Aschebrock and Kümmel), HSE06 and r²SCAN with spin–orbit coupling, all from that structure and any moments, with no further search. Spin–orbit coupling is left out unless it's named. The interpolated bands were cut into sheets at a row of energies, for a thermal mean at 295 K, and Chambers's formula was summed over the electrons' semiclassical orbits on them, without magnetic breakdown. Except in any section on phonons, the scattering isn't calculated. Every state is assumed to have either the same mean free path λ or the same relaxation time, whose size then cancels from the weak-field Hall coefficient. In HSE06 the sheets are the program's coarser ones, since the run with the usual ones failed. The Hall tensors for assumed scattering in HSE06, at 295 K, and any bands' parts of them, come instead from further runs, in which our own code summed the weak-field limit of Chambers's formula over the sheets' triangles, with no orbits. Those sheets were cut at the usual accuracy, though in HSE06 without the program's optional refinement.", "definitions": "The Hall tensor R is that of E = (R B) × J, and is negative for electrons. Its mean is a third of its trace. The Hall density is 1/|eR|, from that mean, and counts the carriers only for a single round pocket. ρλ is the resistivity times an equal path, and its mean is that of the mean conductivity. The Hall mobility is the size of the mean R over the mean resistivity, so in an anisotropic metal it mixes directions. It's left out where the anisotropy is extreme, or puts it above the mobility for every choice of axes. The ballistic conductance is per area of the named plane. x lies along a, y in the plane of a and b, and z at right angles to both.", "tests": "Our tests, as shares of a Hall tensor's largest component (or of 0.5e-10 m³/C, if that is more), for assumed scattering: in the main method, finer meshes and sheets moved about 4,000 metals' tensors at 0 K by a median 0.3%, about one in 100 by over 10%, and the worst by 56%. Our own sum over the triangles stands in for the orbits where the usual sheets failed, where ρλ differs over tenfold between directions, or where the tensors at 0 and 295 K lie very far apart. In PBEsol, VASP with BoltzTraP2 repeated 131 cells of up to 8 atoms within a median 2.5% for equal paths and 5% for equal times, though a tenth were over about 20% off, and the worst 73%. The finer settings moved the mean transverse magnetoresistance at 100 T nm by a median 0.3% of itself and up to 20%, where it's over 0.001%. HSE06's k-mesh is twice as coarse as the others', and neither it nor the phonons' meshes were tested.", "lab_check": "Our Hall coefficients missed their lab check, which was fixed beforehand for equal paths. In 15 nonmagnetic compounds at room temperature, two of them silicides and none an aluminide, the main method's differed from the measured ones by a median 59%, with one sign wrong, and 5 of 14 elements' signs were wrong too. For equal times the compounds' differed by 57%, with no sign wrong. With the phonons' own scattering they differed by 39%, with no sign wrong, in the 14 that gave a value. Most of the measurements are of films or were read off figures, and three doubtful ones were left out. Other studies of three of our worst misses, which we looked for only afterwards, differ from those used by up to tenfold and lie nearer to ours, so these figures may overstate our errors up to twofold.", "doubts": ["Some of these results are doubtful; see the notes after them."], "with_the_phonons'_scattering": {"method": "The linearised Boltzmann equation was solved at 295 K, at each functional's own 0 K lattice and without spin–orbit coupling, with harmonic phonons and their couplings from density-functional perturbation theory. It leaves out thermal expansion, anharmonicity, defects and all other scattering. The mean free path is ρλ over the resistivity, averaged over three axes.", "by_method": {"r²SCAN": {"Hall_coefficient_1e-10_m3_C": {"field along a": 2.47, "field along c": 2.73, "mean": 2.56}, "resistivity_uohm_cm": {"along a": 12.2, "along c": 47.1, "mean": 16.2}, "mean_free_path_nm": 6.9, "Hall_mobility_cm2_V_s": 16.0, "cell_lengths_A": [3.985, 3.985, 15.153]}, "PBEsol": {"Hall_coefficient_1e-10_m3_C": {"field along a": 2.08, "field along c": 2.47, "mean": 2.21}, "resistivity_uohm_cm": {"along a": 14.2, "along c": 46.8, "mean": 18.4}, "mean_free_path_nm": 5.61, "Hall_mobility_cm2_V_s": 12.0, "cell_lengths_A": [3.971, 3.971, 14.879]}, "RPBE": {"Hall_coefficient_1e-10_m3_C": {"field along a": 2.33, "field along c": 2.63, "mean": 2.43}, "resistivity_uohm_cm": {"along a": 14.1, "along c": 51.8, "mean": 18.6}, "mean_free_path_nm": 5.93, "Hall_mobility_cm2_V_s": 13.0, "cell_lengths_A": [4.057, 4.057, 15.243]}}, "the_resistivity's_lab_check": "This method missed its lab check. At room temperature the main method differed from the measured phonon-limited resistivities of 10 compounds by a factor of 1.6 on average (7 too low). Studies of one compound can differ by 70%. It differed from 16 less certain values, most of which include defects' resistance, by a factor of 1.9 on average (15 too low)."}, "Hall_coefficient_at_295_K_for_assumed_scattering_1e-10_m3_C": {"r²SCAN": {"equal_mean_free_paths": {"field along a": 2.29, "field along c": 3.21, "mean": 2.6}, "equal_relaxation_times": {"field along a": 1.75, "field along c": 3.02, "mean": 2.18}}, "PBEsol": {"equal_mean_free_paths": {"field along a": 0.584, "field along c": 2.5, "mean": 1.22}, "equal_relaxation_times": {"field along a": 1.47, "field along c": 2.73, "mean": 1.89}}, "LAK": {"equal_mean_free_paths": {"field along a": 2.48, "field along c": 3.24, "mean": 2.73}, "equal_relaxation_times": {"field along a": 1.77, "field along c": 3.12, "mean": 2.22}}, "HSE06": {"equal_mean_free_paths": {"field along a": 1.8, "field along c": 3.35, "mean": 2.31}, "equal_relaxation_times": {"field along a": 1.81, "field along c": 3.13, "mean": 2.25}}, "r²SCAN with spin–orbit coupling": {"equal_mean_free_paths": {"field along a": 2.37, "field along c": 3.24, "mean": 2.66}, "equal_relaxation_times": {"field along a": 1.76, "field along c": 3.0, "mean": 2.17}}}, "its_mean_for_equal_paths": {"sign": "All 5 methods with a value have it positive, though they share that assumption.", "range_across_methods_1e-10_m3_C": 1.51, "as_percent_of_their_mean_size": 66.0}, "from_that_mean": {"r²SCAN": {"sign": "as of holes", "Hall_density_1e22_per_cm3": 2.4, "Hall_density_per_atom": 0.418, "Hall_mobility_for_each_nm_of_path_cm2_V_s": 2.21}, "PBEsol": {"sign": "as of holes", "Hall_density_1e22_per_cm3": 5.1, "Hall_density_per_atom": 0.886, "Hall_mobility_for_each_nm_of_path_cm2_V_s": 1.12}, "LAK": {"sign": "as of holes", "Hall_density_1e22_per_cm3": 2.29, "Hall_density_per_atom": 0.397, "Hall_mobility_for_each_nm_of_path_cm2_V_s": 2.31}, "HSE06": {"sign": "as of holes", "Hall_density_1e22_per_cm3": 2.7, "Hall_density_per_atom": 0.468, "Hall_mobility_for_each_nm_of_path_cm2_V_s": 1.97}, "r²SCAN with spin–orbit coupling": {"sign": "as of holes", "Hall_density_1e22_per_cm3": 2.35, "Hall_density_per_atom": 0.408, "Hall_mobility_for_each_nm_of_path_cm2_V_s": 2.25}}, "by_band_in_r²SCAN_for_equal_paths": {"about": "The bands near the Fermi level, upwards in energy, but for those with next to no part. Two that a screw axis sticks together on a face of the zone count as one.", "bands": [{"percent_of_the_conductivity": 22.1, "part_of_the_mean_Hall_coefficient_1e-10_m3_C": 1.05}, {"percent_of_the_conductivity": 76.9, "part_of_the_mean_Hall_coefficient_1e-10_m3_C": 1.87}, {"percent_of_the_conductivity": 1.0, "part_of_the_mean_Hall_coefficient_1e-10_m3_C": -0.328}]}, "magnetoresistance": {"about": "The rise of the resistivity in a field, in % and to no finer than 0.001, for equal paths. It depends only on the field times the path. A mean is over fields and currents along x, y and z. These values have no lab check.", "transverse_mean": {"r²SCAN": {"100 T nm": 1.0, "1000 T nm": 24.0}, "PBEsol": {"100 T nm": 1.3, "1000 T nm": 27.0}, "LAK": {"100 T nm": 1.0, "1000 T nm": 23.0}, "HSE06": {"100 T nm": 1.3, "1000 T nm": 24.0}, "r²SCAN with spin–orbit coupling": {"100 T nm": 1.0, "1000 T nm": 24.0}}, "longitudinal_mean": {"r²SCAN": {"100 T nm": 0.52, "1000 T nm": 14.0}, "PBEsol": {"100 T nm": 0.61, "1000 T nm": 13.0}, "LAK": {"100 T nm": 0.52, "1000 T nm": 14.0}, "HSE06": {"100 T nm": 0.59, "1000 T nm": 13.0}, "r²SCAN with spin–orbit coupling": {"100 T nm": 0.5, "1000 T nm": 14.0}}, "in_r²SCAN_at_100_T_nm": {"field along x": {"current along x": 0.47, "current along y": 0.93, "current along z": 1.5}, "field along y": {"current along x": 0.93, "current along y": 0.47, "current along z": 1.5}, "field along z": {"current along x": 0.72, "current along y": 0.73, "current along z": 0.62}}}, "Fermi_surface": {"r²SCAN": {"rho_lambda_1e-16_ohm_m2": {"along a": 9.23, "along c": 26.1, "mean": 11.8}, "mean_speed_1e5_m_s": 5.92, "ballistic_conductance_1e15_S_m2": {"(0001)": 0.367, "(10-10)": 0.737, "(11-20)": 0.719, "(10-11)": 0.736}}, "PBEsol": {"rho_lambda_1e-16_ohm_m2": {"along a": 8.7, "along c": 22.9, "mean": 11.0}, "mean_speed_1e5_m_s": 5.44, "ballistic_conductance_1e15_S_m2": {"(0001)": 0.407, "(10-10)": 0.784, "(11-20)": 0.765, "(10-11)": 0.785}}, "LAK": {"rho_lambda_1e-16_ohm_m2": {"along a": 9.27, "along c": 26.2, "mean": 11.8}, "mean_speed_1e5_m_s": 5.93, "ballistic_conductance_1e15_S_m2": {"(0001)": 0.366, "(10-10)": 0.733, "(11-20)": 0.718, "(10-11)": 0.732}}, "HSE06": {"rho_lambda_1e-16_ohm_m2": {"along a": 9.25, "along c": 25.5, "mean": 11.7}, "mean_speed_1e5_m_s": 7.27, "ballistic_conductance_1e15_S_m2": {"(0001)": 0.368, "(10-10)": 0.734, "(11-20)": 0.717, "(10-11)": 0.734}}, "r²SCAN with spin–orbit coupling": {"rho_lambda_1e-16_ohm_m2": {"along a": 9.27, "along c": 26.1, "mean": 11.8}, "mean_speed_1e5_m_s": 5.88, "ballistic_conductance_1e15_S_m2": {"(0001)": 0.367, "(10-10)": 0.734, "(11-20)": 0.717, "(10-11)": 0.732}}}, "at_0_K": {"Hall_coefficient_1e-10_m3_C": {"r²SCAN": {"equal_mean_free_paths": {"field along a": 3.0, "field along c": 3.41, "mean": 3.14}, "equal_relaxation_times": {"field along a": 1.79, "field along c": 3.05, "mean": 2.21}}}, "largest_change_of_a_component_with_finer_meshes_and_sheets_in_r²SCAN": {"equal_mean_free_paths": {"1e-10_m3_C": 0.006, "percent_of_the_largest_component": 0.2}, "equal_relaxation_times": {"1e-10_m3_C": 0.004, "percent_of_the_largest_component": 0.1}}}, "copper_calculated_likewise": {"Hall_coefficient_at_295_K_1e-10_m3_C": {"with_the_phonons'_scattering": {"r²SCAN": -0.399, "PBEsol": -0.389, "RPBE": -0.477}, "equal_mean_free_paths": {"r²SCAN": -0.357, "PBEsol": -0.358, "LAK": -0.35, "HSE06": -0.375}, "equal_relaxation_times": {"r²SCAN": -0.452, "PBEsol": -0.453, "LAK": -0.444, "HSE06": -0.472}}, "transverse_magnetoresistance_at_100_T_nm_percent": {"r²SCAN": 0.027, "PBEsol": 0.027, "LAK": 0.027, "HSE06": 0.028}}, "structure_in_r²SCAN": {"conventional_cell": {"lengths_A": [3.9846, 3.9846, 15.1535], "angles_deg": [90.0, 90.0, 120.0]}, "primitive_vectors_A": [[1.9923, 1.1502, 5.0512], [-1.9923, 1.1502, 5.0512], [0.0, -2.3005, 5.0512]], "fractional_sites": [["La", 0.0, 0.0, 0.0], ["Ni", 0.1976, 0.1976, 0.1976], ["Ni", 0.8024, 0.8024, 0.8024], ["Si", 0.5, 0.5, 0.5]]}, "notes_on_the_results": {"doubts": ["In r²SCAN its ρλ differs 2.8-fold between directions, so a polycrystal's Hall coefficient can lie far from this mean."]}, "run_times": ["r²SCAN relaxation of the crystal, with a search for lower electronic states, in our DFT code (4 atoms): 102 s on 32 vCPUs (Intel Xeon).", "r²SCAN Fermi sheets at 295 K, with their orbits in a magnetic field, in our DFT code (4 atoms): 229 s on 16 vCPUs (AMD EPYC).", "r²SCAN Fermi sheets at 0 K, with their orbits in a magnetic field, in our DFT code, 2 runs (4 atoms): 49 to 68 s each on 16 vCPUs (Intel Xeon).", "PBEsol Fermi sheets at 295 K, with their orbits in a magnetic field, in our DFT code (4 atoms): 373 s on 16 vCPUs (Intel Xeon).", "LAK Fermi sheets at 295 K, with their orbits in a magnetic field, in our DFT code (4 atoms): 219 s on 16 vCPUs (Intel Xeon).", "HSE06 Fermi sheets at 295 K, with their orbits in a magnetic field, in our DFT code, in which at least one calculation stopped for want of memory: 68 s on 16 vCPUs (Intel Xeon).", "HSE06 Fermi sheets at 295 K, with their orbits in a magnetic field, in our DFT code (4 atoms): 118 s on 16 vCPUs (Intel Xeon).", "r²SCAN with spin–orbit coupling Fermi sheets at 295 K, with their orbits in a magnetic field, in our DFT code (4 atoms): 338 s on 16 vCPUs (Intel Xeon).", "r²SCAN phonons and their Hall coefficient, in our DFT code (4 atoms): 785 s on 32 vCPUs (AMD EPYC).", "PBEsol relaxation of the crystal, with a search for lower electronic states, in our DFT code (4 atoms): 47 s on 32 vCPUs (AMD EPYC).", "PBEsol phonons and their Hall coefficient, in our DFT code (4 atoms): 1,856 s on 32 vCPUs (Intel Xeon).", "RPBE relaxation of the crystal, with a search for lower electronic states, in our DFT code (4 atoms): 75 s on 32 vCPUs (AMD EPYC).", "RPBE phonons and their Hall coefficient, in our DFT code (4 atoms): 1,137 s on 32 vCPUs (AMD EPYC 9755).", "HSE06 Fermi sheets at 295 K, for the sum over their triangles, in our DFT code (4 atoms): 115 s on 16 vCPUs (Intel Xeon)."]}